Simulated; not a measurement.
{"film": "amorphous InGaZnO₄ of low density (5.53 g/cm³)", "defect": "one added H", "method": "Plane-wave PAW DFT in VASP 6.6.1, with the potentials In_d, Ga_d_GW, Zn, O and H, at 450 eV, in a periodic amorphous cell of about 72 metal atoms, made self-consistent at the one k-point (¼, ¼, ¼). Each run begins with a rough one in PBEsol, which in a charged cell gives a BRMIX warning, as it starts from neutral atoms. Every run is a single point at a structure that r²SCAN relaxed in our DFT code, in a cell that a learned potential had quenched. A defect's structure is a minimum from a search about one site. It needn't be the lowest there, nor its charge the stable one. The cell has one defect for about 100 O, and a uniform background cancels any charge. Its O are matched to the perfect film's by the least movement, which also names any vacant site, and a distance from the defect is from the nearest of that site and its H. r²SCAN and LAK are meta-GGAs, and HSE06 is a screened hybrid. A shift is a core electron's binding energy, as XPS sees it, less its element's mean in the perfect cell. An initial-state shift has no hole, and is that of the depth of r²SCAN's 1s level, for the metals too. A shift with the hole comes from the cost in total energy of taking an electron from one atom's O 1s, In 3d, Ga 2p or Zn 2p shell and out of the cell, while the valence electrons relax, without spin, and the atoms and the other core electrons are held. That cost less the 1s level's depth is set against its mean over eight O, or two atoms of that metal, drawn at random from the perfect cell, and the difference is added to the initial-state shift. A defect's cell is aligned with the perfect one on the levels of the half of the atoms that lie furthest from the defect. The atoms described are any hydroxyl's O, the nearest metal to any H on metal and, where electrons are trapped, the nearby metal or pair of metals whose spheres gain most s electrons in r²SCAN. Beside an H, those must also match the metals that hold the electrons in our DFT code. If that leaves no O or no metal, the most changed one is added, which is that within 4 Å whose 1s level the defect moves most, up or down. In, Ga and Zn count as bonded to O within 2.65, 2.35 and 2.5 Å, and to H within 2.45, 2.2 and 2.25, and H to O within 1.3.", "film's_making": "The film is modelled by 8 cubic, periodic and stoichiometric cells of 168 atoms, with no surface and no hydrogen of their own. A learned potential cooled each from a melt, at 10 K/ps from 1,900 to 700 K, in a swollen box that it then released, which left it less dense, with wider voids. r²SCAN relaxed the cells to zero pressure, though a cube keeps a shear stress of about 1 GPa, and aged them: it put a vacancy (neutral, and +2) or a proton at each O, or a hydride beside each metal atom, relaxed, undid that and relaxed again, and kept any form that was over 0.04 eV lower with no O–O or metal–metal bond. A wider search can still find lower ones. A sputtered or ALD film isn't made so, and its structure may differ.", "known_errors": "An initial-state shift can have the wrong sign beside a defect: in our first 450 or so defects, r²SCAN's hole added 0.4 to 1.0 eV at a hydroxyl, and took 0.3 to 1.0 eV from a metal with trapped electrons, 0.2 ± 0.1 from a hydride's metal and 0.1 ± 0.2 from an O beside a vacancy. Beside a charged defect that was alone, with no free carriers, the shifts would be roughly 0.2 eV higher for each positive charge and lower for each negative one, which can be 100% of them, and that isn't added. The few drawn atoms leave the zero of the shifts with a hole unsure by about 0.04 eV, or 8% of a shift of 0.5 eV. In five defects' cells, a cutoff of 600 eV or four k-points moved r²SCAN's shifts by at most 0.01 eV, or 2% of their mean size. Between gases, such shifts were within about 5% of those of PySCF with all electrons, though each metal had only two or three gases. No larger cell was tried, and no second code has repeated a film.", "lab_check": "Against hydroxyls' measured O 1s shifts in eight crystalline hydroxides and oxyhydroxides, r²SCAN's were 14% (0.16 eV) off on average, mostly too small, which passes our bar of 25%. LAK's and HSE06's were 12% off. In amorphous InGaZnO₄, ZnGa₂O₄ and ZnAl₂O₄, seven separations of O 1s from a metal's line, less the same in that metal's own oxide, were 92% (0.23 eV) off in r²SCAN, which misses that bar, though the sources themselves scatter by 0.1 to 0.3 eV. The shifts of metal–metal bonds in GaSe and InSe had the right sign and were 33% too small, but are too few for a test. No shift at a vacancy or a hydride was checked.", "series": "XPS shifts: added H atoms in amorphous InGaZnO₄ of low density (5.53 g/cm³)", "cell": {"name": "cell 1, site 158", "atoms_with_no_defect": "In24 Ga24 Zn24 O96", "side_Å": 13.11, "film's_density_g/cm³": 5.53}, "charge": "+1", "hydrogen_is": "a hydroxyl", "atoms_within_4_Å_of_the_defect_or_described_below,_by_their_numbers_in_this_cell,_xyz_in_Å": "H 168: 0.00 0.00 0.00; O 157: -0.86 -0.31 -0.31; O 158: 2.07 -1.36 -0.58; O 132: 0.34 -1.92 1.89; In 19: -1.74 -1.86 0.97; In 11: -0.73 -1.65 -2.05; Ga 38: 1.27 -2.62 0.47; O 136: -0.33 -3.11 -0.39; O 79: -2.76 -1.77 -1.10; O 125: 0.97 -1.09 -3.19; In 23: 3.62 -0.14 0.09; O 122: 3.28 1.96 0.30; Ga 47: -0.16 -1.59 3.62; O 149: 3.33 0.04 2.17", "atoms": [{"line": "O 1s of atom 157", "is": "a hydroxyl's O", "neighbours_(and_how_many_O_each_metal_has)": "In at 2.19 Å (6 O), In at 2.20 Å (6 O); H at 0.965 Å", "from_the_defect_Å": 0.97, "in_the_perfect_film": "Ga at 1.89 Å (5 O), In at 2.08 Å (6 O), In at 2.20 Å (6 O)", "moved_from_there_Å": 1.22, "initial-state_shift_in_r²SCAN_eV": 0.21, "of_which_the_change_from_the_perfect_film_eV": 0.29, "shift_with_the_hole_eV": {"r²SCAN": 1.08, "LAK": 1.2, "HSE06": 1.11}}, {"line": "In 3d of atom 11", "is": "the most changed metal within 4 Å", "neighbours": "O at 2.12, 2.17, 2.19, 2.24, 2.24 and 2.25 Å; nearest metal In at 3.19 Å", "from_the_defect_Å": 2.73, "in_the_perfect_film": "O at 2.14, 2.17, 2.20, 2.20, 2.21 and 2.34 Å; nearest metal Ga at 3.13 Å", "moved_from_there_Å": 0.21, "initial-state_shift_in_r²SCAN_eV": 0.08, "of_which_the_change_from_the_perfect_film_eV": 0.17, "shift_with_the_hole_eV": {"r²SCAN": 0.14, "LAK": 0.16, "HSE06": 0.13}}], "other_atoms_within_4_Å": {"columns": "the atom (and its neighbours), its distance from the defect in Å, its initial-state shift in r²SCAN, and the change in that from the perfect film, in eV", "rows": ["O 158 (In2Ga) 2.54 -0.32 0.10", "O 132 (InGa2) 2.72 -0.22 -0.31", "In 19 (6 O) 2.72 0.51 0.04", "Ga 38 (4 O) 2.95 -0.16 -0.08", "O 136 (In3Ga) 3.15 0.02 -0.07", "O 79 (In2GaZn) 3.45 0.37 1.07", "O 125 (In3) 3.50 -0.20 0.06", "In 23 (5 O) 3.62 -0.29 -0.03", "O 122 (InGa2Zn) 3.84 0.32 -0.03", "Ga 47 (4 O) 3.96 -0.11 -0.12", "O 149 (InGaZn) 3.98 -0.40 -0.07"]}, "initial-state_shifts_in_r²SCAN_of_the_cell's_95_O_other_than_a_hydroxyl's": {"mean_change_from_the_perfect_film_of_the_7_within_4_Å_eV": 0.1, "greatest_eV": {"here": 1.07, "at_the_same_sites_in_the_perfect_film": 1.17}, "number_over_+0.8_eV": {"here": 2, "at_the_same_sites_in_the_perfect_film": 2}}, "rough_addition_to_the_shifts_beside_the_defect_if_it_were_alone,_with_no_background_or_free_carriers,_as_a_point_charge_in_the_film's_calculated_static_permittivity_eV": 0.23, "mean_seconds_for_one_hole_on_16_vCPUs,_with_the_last_two_starting_from_r²SCAN's_orbitals": {"the start in PBEsol": 236, "r²SCAN": 534, "LAK": 480, "HSE06": 2582}, "run_times": ["r²SCAN ground state, with core levels and field gradients, in VASP, 2 runs (168 to 169 atoms): 942 to 1,008 s each on 16 vCPUs (AMD EPYC, Intel Xeon).", "single points with a core hole in r²SCAN, then LAK, then HSE06, in VASP, 2 runs (169 atoms): 2,838 to 4,828 s each on 16 vCPUs (Intel Xeon).", "LAK ground state, with core levels and field gradients, in VASP (169 atoms): 653 s on 16 vCPUs (AMD EPYC).", "HSE06 ground state, with core levels and field gradients, in VASP (169 atoms): 3,759 s on 16 vCPUs (AMD EPYC)."]}